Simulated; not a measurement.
{"material": "amorphous Nb₀.₈Ti₀.₂O₁.₄₆N₀.₆₃ on 4H-SiC", "family": "amorphous insulators on GaN and silicon carbide", "design": {"channel": "4H-SiC", "host": "Nb", "guest": "Ti", "share": 0.2, "nitrogen": 0.3}, "what": "one periodic stack of amorphous Nb₀.₈Ti₀.₂O₁.₄₆N₀.₆₃ and 4H-SiC(0001), with two interfaces", "formula": "Nb24Ti6C120H24N22O51Si120", "method": "Quenched from the melt with the learned potential PET-MAD, and partly relaxed in r²SCAN with the channel's inner planes held. The barriers use this stack's line-up, HSE06 edges for the channel, and dielectric-dependent PBE0 edges for the vibrating glass. The channel is two mirrored halves, whose backs are capped with hydrogen and face each other across a gap.", "check_against_measurements": {"summary": "Barriers for holes were compared with 18 photoemission values from three groups, mostly of simple oxides on GaN. A change of insulator within one group's values was 0.63 eV off, against 1.03 eV for predicting no change, but among the metal oxides alone it was hardly better than predicting no change. Barriers for electrons failed the same check (1.6 eV off, no better than no change), and oxynitrides, the interface's own dipole and the other properties are unchecked.", "properties": {"barrier for holes": {"bar": "missed, with an error in a change of 0.63 eV, where 0.5 was allowed and predicting no change gives 1.03", "least_change_taken_as_resolved": "0.65 eV"}}, "failed": {"barrier for electrons": "an error in a change of 1.63 eV, against a bar of 0.50 and 1.60 for predicting no change"}}, "known_limit": "Against 12 measured cases on GaN and SiC, ten of this method's conduction edges were within about 0.8 eV, as often high as low. MgO's was about 3 eV too low, and that of an oxide of Al and Ti 1.5 eV too high. So a change in the barrier for electrons between insulators was no better than predicting none.", "caveats": ["By our own rule, a cell is partly crystallised if its cations' strongest Bragg peak is over half a perfect crystal's. Glassy ones have 0.15 to 0.4 of it, and some lie between.", "The hybrid's gaps of these glasses can miss those of real films by about 2 eV either way. Silica's is 9.9 eV against a measured 8.9 (Afanas'ev and Stesmans, 2000), and MgO's barriers on GaN are 2.3 eV for holes and 0.1 for electrons, against a measured 1.2 and 2.8 (Supardan and colleagues, 2019)."], "quench_ps": 13.8, "partly_crystallised": false, "strongest_bragg_peak_of_the_cations": 0.321, "barriers_ev": {"electrons": -0.81, "holes": 0.971}, "r2scan_gap_at_one_k_point_ev": 1.812, "largest_force_left_ev_angstrom": 0.089, "structure_from_learned_potential": {"lattice_angstrom": [[9.228, 5.328, 0.0], [-9.228, 5.328, 0.0], [0.0, 0.0, 45.964]], "sites_fractional": [["Si", 0.9996, 0.5019, 0.5966], ["Si", 0.1693, 0.8353, 0.5967], ["Si", 0.9992, 0.0033, 0.5958], ["Si", 0.1642, 0.3359, 0.597], ["Si", 0.3288, 0.6656, 0.5974], ["Si", 0.3325, 0.1692, 0.5959], ["Si", 0.499, 0.5015, 0.5957], ["Si", 0.6663, 0.8374, 0.5957], ["Si", 0.4986, 0.0049, 0.5967], ["Si", 0.6639, 0.3346, 0.5969], ["Si", 0.8327, 0.6692, 0.5957], ["Si", 0.8306, 0.1676, 0.5964], ["C", 0.1649, 0.6671, 0.5825], ["C", 0.3322, 0.0021, 0.5822], ["C", 0.1657, 0.1703, 0.5828], ["C", 0.3312, 0.5005, 0.5833], ["C", 0.4971, 0.8346, 0.5835], ["C", 0.5001, 0.3361, 0.5824], ["C", 0.6658, 0.6696, 0.5821], ["C", 0.8323, 0.002, 0.5821], ["C", 0.6657, 0.1695, 0.5826], ["C", 0.8322, 0.5011, 0.5833], ["C", 0.0011, 0.8357, 0.5835], ["C", 0.9985, 0.3348, 0.5828], ["Si", 0.1665, 0.6667, 0.5416], ["Si", 0.3332, 0.0003, 0.5415], ["Si", 0.1665, 0.1676, 0.5416], ["Si", 0.3326, 0.4999, 0.5418], ["Si", 0.4992, 0.8334, 0.5419], ["Si", 0.5003, 0.3337, 0.5415], ["Si", 0.6665, 0.6672, 0.5413], ["Si", 0.833, 0.0003, 0.5413], ["Si", 0.6663, 0.1672, 0.5416], ["Si", 0.833, 0.4999, 0.5417], ["Si", 0.0005, 0.8338, 0.5418], ["Si", 0.9998, 0.3335, 0.5416], ["C", 0.1667, 0.5, 0.5279], ["C", 0.3333, 0.8333, 0.5279], ["C", 0.1667, 1.0, 0.5279], ["C", 0.3333, 0.3333, 0.5279], ["C", 0.5, 0.6667, 0.5279], ["C", 0.5, 0.1667, 0.5279], ["C", 0.6667, 0.5, 0.5279], ["C", 0.8333, 0.8333, 0.5279], ["C", 0.6667, 1.0, 0.5279], ["C", 0.8333, 0.3333, 0.5279], ["C", 0.0, 0.6667, 0.5279], ["C", 0.0, 0.1667, 0.5279], ["Si", 0.1667, 0.5, 0.4867], ["Si", 0.3333, 0.8333, 0.4867], ["Si", 0.1667, 1.0, 0.4867], ["Si", 0.3333, 0.3333, 0.4867], ["Si", 0.5, 0.6667, 0.4867], ["Si", 0.5, 0.1667, 0.4867], ["Si", 0.6667, 0.5, 0.4867], ["Si", 0.8333, 0.8333, 0.4867], ["Si", 0.6667, 1.0, 0.4867], ["Si", 0.8333, 0.3333, 0.4867], ["Si", 0.0, 0.6667, 0.4867], ["Si", 0.0, 0.1667, 0.4867], ["C", 0.1667, 0.6667, 0.4729], ["C", 0.3333, 0.0, 0.4729], ["C", 0.1667, 0.1667, 0.4729], ["C", 0.3333, 0.5, 0.4729], ["C", 0.5, 0.8333, 0.4729], ["C", 0.5, 0.3333, 0.4729], ["C", 0.6667, 0.6667, 0.4729], ["C", 0.8333, 0.0, 0.4729], ["C", 0.6667, 0.1667, 0.4729], ["C", 0.8333, 0.5, 0.4729], ["C", 0.0, 0.8333, 0.4729], ["C", 0.0, 0.3333, 0.4729], ["Si", 0.1667, 0.6667, 0.4319], ["Si", 0.3333, 0.0, 0.4319], ["Si", 0.1667, 0.1667, 0.4319], ["Si", 0.3333, 0.5, 0.4319], ["Si", 0.5, 0.8333, 0.4319], ["Si", 0.5, 0.3333, 0.4319], ["Si", 0.6667, 0.6667, 0.4319], ["Si", 0.8333, 0.0, 0.4319], ["Si", 0.6667, 0.1667, 0.4319], ["Si", 0.8333, 0.5, 0.4319], ["Si", 0.0, 0.8333, 0.4319], ["Si", 0.0, 0.3333, 0.4319], ["C", 1.0, 0.5, 0.4183], ["C", 0.1667, 0.8333, 0.4183], ["C", 0.0, 0.0, 0.4183], ["C", 0.1667, 0.3333, 0.4183], ["C", 0.3333, 0.6667, 0.4183], ["C", 0.3333, 0.1667, 0.4183], ["C", 0.5, 0.5, 0.4183], ["C", 0.6667, 0.8333, 0.4183], ["C", 0.5, 1.0, 0.4183], ["C", 0.6667, 0.3333, 0.4183], ["C", 0.8333, 0.6667, 0.4183], ["C", 0.8333, 0.1667, 0.4183], ["Si", 1.0, 0.5, 0.3771], ["Si", 0.1667, 0.8333, 0.3771], ["Si", 0.0, 0.0, 0.3771], ["Si", 0.1667, 0.3333, 0.3771], ["Si", 0.3333, 0.6667, 0.3771], ["Si", 0.3333, 0.1667, 0.3771], ["Si", 0.5, 0.5, 0.3771], ["Si", 0.6667, 0.8333, 0.3771], ["Si", 0.5, 1.0, 0.3771], ["Si", 0.6667, 0.3333, 0.3771], ["Si", 0.8333, 0.6667, 0.3771], ["Si", 0.8333, 0.1667, 0.3771], ["C", 0.1667, 0.6667, 0.3634], ["C", 0.3333, 0.0, 0.3634], ["C", 0.1667, 0.1667, 0.3634], ["C", 0.3333, 0.5, 0.3634], ["C", 0.5, 0.8333, 0.3634], ["C", 0.5, 0.3333, 0.3634], ["C", 0.6667, 0.6667, 0.3634], ["C", 0.8333, 0.0, 0.3634], ["C", 0.6667, 0.1667, 0.3634], ["C", 0.8333, 0.5, 0.3634], ["C", 0.0, 0.8333, 0.3634], ["C", 0.0, 0.3333, 0.3634], ["H", 0.1667, 0.6667, 0.3401], ["H", 0.3333, 0.0, 0.3401], ["H", 0.1667, 0.1667, 0.3401], ["H", 0.3333, 0.5, 0.3401], ["H", 0.5, 0.8333, 0.3401], ["H", 0.5, 0.3333, 0.3401], ["H", 0.6667, 0.6667, 0.3401], ["H", 0.8333, 0.0, 0.3401], ["H", 0.6667, 0.1667, 0.3401], ["H", 0.8333, 0.5, 0.3401], ["H", 0.0, 0.8333, 0.3401], ["H", 0.0, 0.3333, 0.3401], ["Si", 0.0004, 0.4995, 0.0021], ["Si", 0.1706, 0.8349, 0.0013], ["Si", 0.0002, 0.9993, 0.9993], ["Si", 0.1645, 0.336, 0.9995], ["Si", 0.336, 0.67, 0.0004], ["Si", 0.3329, 0.1646, 0.998], ["Si", 0.4933, 0.4984, 0.9982], ["Si", 0.6656, 0.8334, 0.0003], ["Si", 0.5041, 0.0003, 0.0018], ["Si", 0.6667, 0.3286, 0.9991], ["Si", 0.8327, 0.6646, 0.0003], ["Si", 0.8332, 0.1643, 0.9981], ["C", 0.1683, 0.6672, 0.0141], ["C", 0.3367, 0.0026, 0.0141], ["C", 0.1671, 0.1679, 0.0124], ["C", 0.3312, 0.5005, 0.0138], ["C", 0.5007, 0.8329, 0.0149], ["C", 0.4997, 0.3331, 0.0117], ["C", 0.6644, 0.6643, 0.0125], ["C", 0.8341, 0.9996, 0.0133], ["C", 0.6702, 0.1668, 0.0141], ["C", 0.8312, 0.498, 0.0136], ["C", 0.9999, 0.8324, 0.0136], ["C", 0.9972, 0.33, 0.0139], ["Si", 0.1674, 0.6668, 0.055], ["Si", 0.3341, 0.0011, 0.0549], ["Si", 0.1669, 0.167, 0.0541], ["Si", 0.3329, 0.5, 0.0546], ["Si", 0.5001, 0.8331, 0.0553], ["Si", 0.4997, 0.3331, 0.0538], ["Si", 0.6659, 0.666, 0.0543], ["Si", 0.8336, 0.0004, 0.0544], ["Si", 0.6679, 0.167, 0.0548], ["Si", 0.8324, 0.4994, 0.0548], ["Si", 0.9997, 0.8333, 0.0547], ["Si", 0.9992, 0.3319, 0.0548], ["C", 0.1667, 0.5, 0.0684], ["C", 0.3333, 0.8333, 0.0684], ["C", 0.1667, 1.0, 0.0684], ["C", 0.3333, 0.3333, 0.0684], ["C", 0.5, 0.6667, 0.0684], ["C", 0.5, 0.1667, 0.0684], ["C", 0.6667, 0.5, 0.0684], ["C", 0.8333, 0.8333, 0.0684], ["C", 0.6667, 1.0, 0.0684], ["C", 0.8333, 0.3333, 0.0684], ["C", 0.0, 0.6667, 0.0684], ["C", 0.0, 0.1667, 0.0684], ["Si", 0.1667, 0.5, 0.1096], ["Si", 0.3333, 0.8333, 0.1096], ["Si", 0.1667, 1.0, 0.1096], ["Si", 0.3333, 0.3333, 0.1096], ["Si", 0.5, 0.6667, 0.1096], ["Si", 0.5, 0.1667, 0.1096], ["Si", 0.6667, 0.5, 0.1096], ["Si", 0.8333, 0.8333, 0.1096], ["Si", 0.6667, 1.0, 0.1096], ["Si", 0.8333, 0.3333, 0.1096], ["Si", 0.0, 0.6667, 0.1096], ["Si", 0.0, 0.1667, 0.1096], ["C", 0.1667, 0.6667, 0.1233], ["C", 0.3333, 0.0, 0.1233], ["C", 0.1667, 0.1667, 0.1233], ["C", 0.3333, 0.5, 0.1233], ["C", 0.5, 0.8333, 0.1233], ["C", 0.5, 0.3333, 0.1233], ["C", 0.6667, 0.6667, 0.1233], ["C", 0.8333, 0.0, 0.1233], ["C", 0.6667, 0.1667, 0.1233], ["C", 0.8333, 0.5, 0.1233], ["C", 0.0, 0.8333, 0.1233], ["C", 0.0, 0.3333, 0.1233], ["Si", 0.1667, 0.6667, 0.1643], ["Si", 0.3333, 0.0, 0.1643], ["Si", 0.1667, 0.1667, 0.1643], ["Si", 0.3333, 0.5, 0.1643], ["Si", 0.5, 0.8333, 0.1643], ["Si", 0.5, 0.3333, 0.1643], ["Si", 0.6667, 0.6667, 0.1643], ["Si", 0.8333, 0.0, 0.1643], ["Si", 0.6667, 0.1667, 0.1643], ["Si", 0.8333, 0.5, 0.1643], ["Si", 0.0, 0.8333, 0.1643], ["Si", 0.0, 0.3333, 0.1643], ["C", 1.0, 0.5, 0.1779], ["C", 0.1667, 0.8333, 0.1779], ["C", 0.0, 0.0, 0.1779], ["C", 0.1667, 0.3333, 0.1779], ["C", 0.3333, 0.6667, 0.1779], ["C", 0.3333, 0.1667, 0.1779], ["C", 0.5, 0.5, 0.1779], ["C", 0.6667, 0.8333, 0.1779], ["C", 0.5, 1.0, 0.1779], ["C", 0.6667, 0.3333, 0.1779], ["C", 0.8333, 0.6667, 0.1779], ["C", 0.8333, 0.1667, 0.1779], ["Si", 1.0, 0.5, 0.2191], ["Si", 0.1667, 0.8333, 0.2191], ["Si", 0.0, 0.0, 0.2191], ["Si", 0.1667, 0.3333, 0.2191], ["Si", 0.3333, 0.6667, 0.2191], ["Si", 0.3333, 0.1667, 0.2191], ["Si", 0.5, 0.5, 0.2191], ["Si", 0.6667, 0.8333, 0.2191], ["Si", 0.5, 1.0, 0.2191], ["Si", 0.6667, 0.3333, 0.2191], ["Si", 0.8333, 0.6667, 0.2191], ["Si", 0.8333, 0.1667, 0.2191], ["C", 0.1667, 0.6667, 0.2328], ["C", 0.3333, 0.0, 0.2328], ["C", 0.1667, 0.1667, 0.2328], ["C", 0.3333, 0.5, 0.2328], ["C", 0.5, 0.8333, 0.2328], ["C", 0.5, 0.3333, 0.2328], ["C", 0.6667, 0.6667, 0.2328], ["C", 0.8333, 0.0, 0.2328], ["C", 0.6667, 0.1667, 0.2328], ["C", 0.8333, 0.5, 0.2328], ["C", 0.0, 0.8333, 0.2328], ["C", 0.0, 0.3333, 0.2328], ["H", 0.1667, 0.6667, 0.2561], ["H", 0.3333, 0.0, 0.2561], ["H", 0.1667, 0.1667, 0.2561], ["H", 0.3333, 0.5, 0.2561], ["H", 0.5, 0.8333, 0.2561], ["H", 0.5, 0.3333, 0.2561], ["H", 0.6667, 0.6667, 0.2561], ["H", 0.8333, 0.0, 0.2561], ["H", 0.6667, 0.1667, 0.2561], ["H", 0.8333, 0.5, 0.2561], ["H", 0.0, 0.8333, 0.2561], ["H", 0.0, 0.3333, 0.2561], ["O", 0.2263, 0.6775, 0.6896], ["Ti", 0.8378, 0.3833, 0.6598], ["Ti", 0.6373, 0.1607, 0.936], ["O", 0.1105, 0.1873, 0.7383], ["Nb", 0.814, 0.6539, 0.7153], ["Nb", 0.1437, 0.9672, 0.9397], ["N", 0.6631, 0.8429, 0.9627], ["Nb", 0.1152, 0.4364, 0.7809], ["O", 0.1827, 0.8474, 0.9664], ["O", 0.3922, 0.3883, 0.7458], ["O", 0.4084, 0.6739, 0.9125], ["Nb", 0.0014, 0.1548, 0.6584], ["N", 0.3626, 0.3934, 0.9085], ["N", 0.8355, 0.1604, 0.9588], ["O", 0.0718, 0.7815, 0.9169], ["N", 0.8263, 0.1587, 0.6336], ["O", 0.8039, 0.5366, 0.8064], ["O", 0.492, 0.3615, 0.8018], ["N", 0.1004, 0.5011, 0.7401], ["N", 0.349, 0.1792, 0.6326], ["Nb", 0.2967, 0.7039, 0.7361], ["O", 0.4648, 0.4934, 0.9631], ["O", 0.5606, 0.6868, 0.8597], ["O", 0.9552, 0.8488, 0.716], ["O", 0.6699, 0.1948, 0.6781], ["N", 0.3052, 0.6508, 0.6348], ["O", 0.8555, 0.5467, 0.7426], ["O", 0.1574, 0.3551, 0.9639], ["O", 0.8199, 0.6691, 0.6315], ["Nb", 0.5039, 0.8401, 0.9353], ["O", 0.5143, 0.8566, 0.6749], ["O", 0.8635, 0.7428, 0.8546], ["Nb", 0.74, 0.8182, 0.8754], ["N", 0.366, 0.619, 0.7639], ["O", 0.8313, 0.6558, 0.9643], ["O", 0.6366, 0.9406, 0.788], ["N", 0.9851, 0.3614, 0.6813], ["N", 0.8406, 0.0388, 0.6857], ["Nb", 0.8768, 0.6682, 0.9245], ["O", 0.001, 0.0192, 0.6312], ["Ti", 0.4211, 0.4764, 0.7817], ["O", 0.1228, 0.8231, 0.823], ["N", 0.9429, 0.2545, 0.7876], ["O", 0.6674, 0.307, 0.9637], ["O", 0.6825, 0.6796, 0.7411], ["O", 0.6625, 0.3324, 0.6331], ["N", 0.9974, 0.9928, 0.9615], ["O", 0.4946, 0.9883, 0.916], ["O", 0.5211, 0.9989, 0.9665], ["O", 0.6764, 0.6402, 0.6856], ["Nb", 0.9204, 0.4262, 0.7197], ["O", 0.1898, 0.8353, 0.6318], ["O", 0.9075, 0.5009, 0.9189], ["Nb", 0.9648, 0.3614, 0.9366], ["O", 0.5055, 0.8344, 0.7296], ["O", 0.6504, 0.2036, 0.788], ["Nb", 0.6474, 0.3446, 0.8108], ["N", 0.8488, 0.5125, 0.6883], ["Nb", 0.7761, 0.1333, 0.7689], ["Nb", 0.4679, 0.1803, 0.6604], ["O", 0.7233, 0.5472, 0.8984], ["Nb", 0.3853, 0.24, 0.9219], ["O", 0.5101, 0.5148, 0.6315], ["Nb", 0.1812, 0.5121, 0.6638], ["Nb", 0.2387, 0.7664, 0.8013], ["O", 0.1266, 0.4284, 0.9143], ["Nb", 0.757, 0.3834, 0.8879], ["O", 0.5705, 0.2625, 0.9093], ["N", 0.7964, 0.2464, 0.9082], ["Nb", 0.3182, 0.493, 0.9341], ["O", 0.3525, 0.6846, 0.9646], ["O", 0.2905, 0.4585, 0.6899], ["O", 0.9977, 0.4977, 0.6327], ["N", 0.5786, 0.6721, 0.7962], ["O", 0.3456, 0.9978, 0.6813], ["N", 0.2538, 0.8146, 0.7611], ["N", 0.0928, 0.5688, 0.8055], ["Ti", 0.6651, 0.6686, 0.6482], ["O", 0.6518, 0.3053, 0.8502], ["Ti", 0.8228, 0.969, 0.9417], ["Nb", 0.6802, 0.0329, 0.6632], ["O", 0.805, 0.9848, 0.7467], ["Nb", 0.9442, 0.653, 0.8347], ["Ti", 0.9692, 0.0347, 0.7172], ["N", 0.319, 0.1479, 0.9604], ["Nb", 0.2834, 0.3022, 0.711], ["O", 0.0012, 0.4961, 0.967], ["O", 0.2497, 0.3924, 0.8], ["O", 0.1513, 0.3397, 0.6335], ["O", 0.4035, 0.8101, 0.8248], ["O", 0.6847, 0.9117, 0.9093], ["O", 0.87, 0.8443, 0.9133], ["Nb", 0.6048, 0.7875, 0.758], ["O", 0.4285, 0.2787, 0.6927], ["N", 0.7605, 0.9378, 0.8456], ["N", 0.498, 0.0115, 0.6341], ["N", 0.2283, 0.0824, 0.906], ["Nb", 0.5797, 0.8026, 0.8243], ["O", 0.9251, 0.5172, 0.8617], ["Nb", 0.3422, 0.849, 0.6583], ["N", 0.1217, 0.1412, 0.687], ["O", 0.789, 0.2411, 0.7346], ["O", 0.6722, 0.8365, 0.6319]]}, "structure_after_r2scan": {"lattice_angstrom": [[9.228, 5.328, 0.0], [-9.228, 5.328, 0.0], [0.0, 0.0, 45.964]], "sites_fractional": [["Si", 0.0009, 0.5002, 0.5963], ["Si", 0.1698, 0.8337, 0.5964], ["Si", 0.0002, 0.0023, 0.5955], ["Si", 0.1653, 0.3341, 0.5964], ["Si", 0.3299, 0.6646, 0.5968], ["Si", 0.3336, 0.1674, 0.5956], ["Si", 0.5002, 0.5004, 0.5957], ["Si", 0.6678, 0.8362, 0.5956], ["Si", 0.4994, 0.0025, 0.5963], ["Si", 0.6648, 0.3326, 0.5966], ["Si", 0.8338, 0.6679, 0.5957], ["Si", 0.8319, 0.1657, 0.5962], ["C", 0.1653, 0.6659, 0.5823], ["C", 0.3329, 0.0004, 0.582], ["C", 0.167, 0.1689, 0.5826], ["C", 0.3327, 0.4994, 0.5831], ["C", 0.4987, 0.8333, 0.5834], ["C", 0.501, 0.3351, 0.5824], ["C", 0.6669, 0.6684, 0.5821], ["C", 0.8331, 0.0004, 0.5819], ["C", 0.6664, 0.1679, 0.5825], ["C", 0.8332, 0.4999, 0.5834], ["C", 0.0019, 0.8347, 0.5835], ["C", 0.9994, 0.3335, 0.5826], ["Si", 0.1664, 0.6663, 0.5415], ["Si", 0.3333, 0.9999, 0.5414], ["Si", 0.1668, 0.1673, 0.5415], ["Si", 0.3329, 0.4997, 0.5416], ["Si", 0.4995, 0.8331, 0.5418], ["Si", 0.5004, 0.3336, 0.5414], ["Si", 0.6666, 0.667, 0.5413], ["Si", 0.8331, 0.0001, 0.5412], ["Si", 0.6665, 0.1668, 0.5416], ["Si", 0.8332, 0.4996, 0.5418], ["Si", 0.0006, 0.8336, 0.5417], ["Si", 0.9998, 0.3332, 0.5416], ["C", 0.1667, 0.5, 0.5279], ["C", 0.3333, 0.8333, 0.5279], ["C", 0.1667, 1.0, 0.5279], ["C", 0.3333, 0.3333, 0.5279], ["C", 0.5, 0.6667, 0.5279], ["C", 0.5, 0.1667, 0.5279], ["C", 0.6667, 0.5, 0.5279], ["C", 0.8333, 0.8333, 0.5279], ["C", 0.6667, 1.0, 0.5279], ["C", 0.8333, 0.3333, 0.5279], ["C", 0.0, 0.6667, 0.5279], ["C", 0.0, 0.1667, 0.5279], ["Si", 0.1667, 0.5, 0.4867], ["Si", 0.3333, 0.8333, 0.4867], ["Si", 0.1667, 1.0, 0.4867], ["Si", 0.3333, 0.3333, 0.4867], ["Si", 0.5, 0.6667, 0.4867], ["Si", 0.5, 0.1667, 0.4867], ["Si", 0.6667, 0.5, 0.4867], ["Si", 0.8333, 0.8333, 0.4867], ["Si", 0.6667, 1.0, 0.4867], ["Si", 0.8333, 0.3333, 0.4867], ["Si", 0.0, 0.6667, 0.4867], ["Si", 0.0, 0.1667, 0.4867], ["C", 0.1667, 0.6667, 0.4729], ["C", 0.3333, 0.0, 0.4729], ["C", 0.1667, 0.1667, 0.4729], ["C", 0.3333, 0.5, 0.4729], ["C", 0.5, 0.8333, 0.4729], ["C", 0.5, 0.3333, 0.4729], ["C", 0.6667, 0.6667, 0.4729], ["C", 0.8333, 0.0, 0.4729], ["C", 0.6667, 0.1667, 0.4729], ["C", 0.8333, 0.5, 0.4729], ["C", 0.0, 0.8333, 0.4729], ["C", 0.0, 0.3333, 0.4729], ["Si", 0.1667, 0.6667, 0.4319], ["Si", 0.3333, 0.0, 0.4319], ["Si", 0.1667, 0.1667, 0.4319], ["Si", 0.3333, 0.5, 0.4319], ["Si", 0.5, 0.8333, 0.4319], ["Si", 0.5, 0.3333, 0.4319], ["Si", 0.6667, 0.6667, 0.4319], ["Si", 0.8333, 0.0, 0.4319], ["Si", 0.6667, 0.1667, 0.4319], ["Si", 0.8333, 0.5, 0.4319], ["Si", 0.0, 0.8333, 0.4319], ["Si", 0.0, 0.3333, 0.4319], ["C", 1.0, 0.5, 0.4183], ["C", 0.1667, 0.8333, 0.4183], ["C", 0.0, 0.0, 0.4183], ["C", 0.1667, 0.3333, 0.4183], ["C", 0.3333, 0.6667, 0.4183], ["C", 0.3333, 0.1667, 0.4183], ["C", 0.5, 0.5, 0.4183], ["C", 0.6667, 0.8333, 0.4183], ["C", 0.5, 1.0, 0.4183], ["C", 0.6667, 0.3333, 0.4183], ["C", 0.8333, 0.6667, 0.4183], ["C", 0.8333, 0.1667, 0.4183], ["Si", 1.0, 0.5, 0.3771], ["Si", 0.1667, 0.8333, 0.3771], ["Si", 0.0, 0.0, 0.3771], ["Si", 0.1667, 0.3333, 0.3771], ["Si", 0.3333, 0.6667, 0.3771], ["Si", 0.3333, 0.1667, 0.3771], ["Si", 0.5, 0.5, 0.3771], ["Si", 0.6667, 0.8333, 0.3771], ["Si", 0.5, 1.0, 0.3771], ["Si", 0.6667, 0.3333, 0.3771], ["Si", 0.8333, 0.6667, 0.3771], ["Si", 0.8333, 0.1667, 0.3771], ["C", 0.1667, 0.6667, 0.3634], ["C", 0.3333, 0.0, 0.3634], ["C", 0.1667, 0.1667, 0.3634], ["C", 0.3333, 0.5, 0.3634], ["C", 0.5, 0.8333, 0.3634], ["C", 0.5, 0.3333, 0.3634], ["C", 0.6667, 0.6667, 0.3634], ["C", 0.8333, 0.0, 0.3634], ["C", 0.6667, 0.1667, 0.3634], ["C", 0.8333, 0.5, 0.3634], ["C", 0.0, 0.8333, 0.3634], ["C", 0.0, 0.3333, 0.3634], ["H", 0.1667, 0.6667, 0.3401], ["H", 0.3333, 0.0, 0.3401], ["H", 0.1667, 0.1667, 0.3401], ["H", 0.3333, 0.5, 0.3401], ["H", 0.5, 0.8333, 0.3401], ["H", 0.5, 0.3333, 0.3401], ["H", 0.6667, 0.6667, 0.3401], ["H", 0.8333, 0.0, 0.3401], ["H", 0.6667, 0.1667, 0.3401], ["H", 0.8333, 0.5, 0.3401], ["H", 0.0, 0.8333, 0.3401], ["H", 0.0, 0.3333, 0.3401], ["Si", 0.0001, 0.4992, 0.0021], ["Si", 0.17, 0.8339, 0.0014], ["Si", 0.9999, 0.9986, 0.9992], ["Si", 0.1643, 0.3357, 0.9997], ["Si", 0.3353, 0.6691, 0.0007], ["Si", 0.3326, 0.1642, 0.9987], ["Si", 0.4931, 0.497, 0.9986], ["Si", 0.6647, 0.8325, 0.0004], ["Si", 0.5034, 0.9995, 0.0022], ["Si", 0.6653, 0.3278, 0.9994], ["Si", 0.8328, 0.6636, 0.0002], ["Si", 0.8329, 0.1645, 0.9984], ["C", 0.1676, 0.6664, 0.0141], ["C", 0.3359, 0.0013, 0.0142], ["C", 0.1666, 0.1675, 0.0124], ["C", 0.3312, 0.5001, 0.0138], ["C", 0.5002, 0.8321, 0.015], ["C", 0.4995, 0.3326, 0.0121], ["C", 0.6644, 0.6637, 0.0123], ["C", 0.8337, 0.9991, 0.0131], ["C", 0.6693, 0.1664, 0.0143], ["C", 0.8309, 0.4971, 0.0136], ["C", 0.9997, 0.8318, 0.0135], ["C", 0.9975, 0.3304, 0.014], ["Si", 0.1672, 0.6666, 0.0551], ["Si", 0.334, 0.0008, 0.0549], ["Si", 0.1666, 0.1669, 0.0541], ["Si", 0.3328, 0.4999, 0.0547], ["Si", 0.5001, 0.8328, 0.0554], ["Si", 0.4997, 0.333, 0.054], ["Si", 0.6659, 0.6659, 0.0542], ["Si", 0.8336, 0.0003, 0.0545], ["Si", 0.6678, 0.167, 0.0549], ["Si", 0.8323, 0.4991, 0.0548], ["Si", 0.9996, 0.8331, 0.0546], ["Si", 0.9991, 0.3319, 0.0548], ["C", 0.1667, 0.5, 0.0684], ["C", 0.3333, 0.8333, 0.0684], ["C", 0.1667, 1.0, 0.0684], ["C", 0.3333, 0.3333, 0.0684], ["C", 0.5, 0.6667, 0.0684], ["C", 0.5, 0.1667, 0.0684], ["C", 0.6667, 0.5, 0.0684], ["C", 0.8333, 0.8333, 0.0684], ["C", 0.6667, 1.0, 0.0684], ["C", 0.8333, 0.3333, 0.0684], ["C", 0.0, 0.6667, 0.0684], ["C", 0.0, 0.1667, 0.0684], ["Si", 0.1667, 0.5, 0.1096], ["Si", 0.3333, 0.8333, 0.1096], ["Si", 0.1667, 1.0, 0.1096], ["Si", 0.3333, 0.3333, 0.1096], ["Si", 0.5, 0.6667, 0.1096], ["Si", 0.5, 0.1667, 0.1096], ["Si", 0.6667, 0.5, 0.1096], ["Si", 0.8333, 0.8333, 0.1096], ["Si", 0.6667, 1.0, 0.1096], ["Si", 0.8333, 0.3333, 0.1096], ["Si", 0.0, 0.6667, 0.1096], ["Si", 0.0, 0.1667, 0.1096], ["C", 0.1667, 0.6667, 0.1233], ["C", 0.3333, 0.0, 0.1233], ["C", 0.1667, 0.1667, 0.1233], ["C", 0.3333, 0.5, 0.1233], ["C", 0.5, 0.8333, 0.1233], ["C", 0.5, 0.3333, 0.1233], ["C", 0.6667, 0.6667, 0.1233], ["C", 0.8333, 0.0, 0.1233], ["C", 0.6667, 0.1667, 0.1233], ["C", 0.8333, 0.5, 0.1233], ["C", 0.0, 0.8333, 0.1233], ["C", 0.0, 0.3333, 0.1233], ["Si", 0.1667, 0.6667, 0.1643], ["Si", 0.3333, 0.0, 0.1643], ["Si", 0.1667, 0.1667, 0.1643], ["Si", 0.3333, 0.5, 0.1643], ["Si", 0.5, 0.8333, 0.1643], ["Si", 0.5, 0.3333, 0.1643], ["Si", 0.6667, 0.6667, 0.1643], ["Si", 0.8333, 0.0, 0.1643], ["Si", 0.6667, 0.1667, 0.1643], ["Si", 0.8333, 0.5, 0.1643], ["Si", 0.0, 0.8333, 0.1643], ["Si", 0.0, 0.3333, 0.1643], ["C", 1.0, 0.5, 0.1779], ["C", 0.1667, 0.8333, 0.1779], ["C", 0.0, 0.0, 0.1779], ["C", 0.1667, 0.3333, 0.1779], ["C", 0.3333, 0.6667, 0.1779], ["C", 0.3333, 0.1667, 0.1779], ["C", 0.5, 0.5, 0.1779], ["C", 0.6667, 0.8333, 0.1779], ["C", 0.5, 1.0, 0.1779], ["C", 0.6667, 0.3333, 0.1779], ["C", 0.8333, 0.6667, 0.1779], ["C", 0.8333, 0.1667, 0.1779], ["Si", 1.0, 0.5, 0.2191], ["Si", 0.1667, 0.8333, 0.2191], ["Si", 0.0, 0.0, 0.2191], ["Si", 0.1667, 0.3333, 0.2191], ["Si", 0.3333, 0.6667, 0.2191], ["Si", 0.3333, 0.1667, 0.2191], ["Si", 0.5, 0.5, 0.2191], ["Si", 0.6667, 0.8333, 0.2191], ["Si", 0.5, 1.0, 0.2191], ["Si", 0.6667, 0.3333, 0.2191], ["Si", 0.8333, 0.6667, 0.2191], ["Si", 0.8333, 0.1667, 0.2191], ["C", 0.1667, 0.6667, 0.2328], ["C", 0.3333, 0.0, 0.2328], ["C", 0.1667, 0.1667, 0.2328], ["C", 0.3333, 0.5, 0.2328], ["C", 0.5, 0.8333, 0.2328], ["C", 0.5, 0.3333, 0.2328], ["C", 0.6667, 0.6667, 0.2328], ["C", 0.8333, 0.0, 0.2328], ["C", 0.6667, 0.1667, 0.2328], ["C", 0.8333, 0.5, 0.2328], ["C", 0.0, 0.8333, 0.2328], ["C", 0.0, 0.3333, 0.2328], ["H", 0.1667, 0.6667, 0.2561], ["H", 0.3333, 0.0, 0.2561], ["H", 0.1667, 0.1667, 0.2561], ["H", 0.3333, 0.5, 0.2561], ["H", 0.5, 0.8333, 0.2561], ["H", 0.5, 0.3333, 0.2561], ["H", 0.6667, 0.6667, 0.2561], ["H", 0.8333, 0.0, 0.2561], ["H", 0.6667, 0.1667, 0.2561], ["H", 0.8333, 0.5, 0.2561], ["H", 0.0, 0.8333, 0.2561], ["H", 0.0, 0.3333, 0.2561], ["O", 0.2285, 0.6714, 0.689], ["Ti", 0.8421, 0.3692, 0.6593], ["Ti", 0.6412, 0.1594, 0.937], ["O", 0.1147, 0.1877, 0.7368], ["Nb", 0.8254, 0.6441, 0.7143], ["Nb", 0.1485, 0.9695, 0.9405], ["N", 0.6618, 0.8425, 0.9626], ["Nb", 0.1225, 0.401, 0.7772], ["O", 0.1825, 0.8446, 0.9663], ["O", 0.4009, 0.3646, 0.7441], ["O", 0.4134, 0.6729, 0.9128], ["Nb", 0.0058, 0.1533, 0.6586], ["N", 0.369, 0.3949, 0.9086], ["N", 0.8336, 0.161, 0.9592], ["O", 0.0692, 0.7856, 0.9164], ["N", 0.8285, 0.1582, 0.6335], ["O", 0.8108, 0.5308, 0.8068], ["O", 0.5065, 0.3448, 0.8002], ["N", 0.1118, 0.4806, 0.7379], ["N", 0.3518, 0.1741, 0.6323], ["Nb", 0.3118, 0.6907, 0.7333], ["O", 0.4647, 0.4887, 0.9634], ["O", 0.5551, 0.677, 0.8594], ["O", 0.9646, 0.84, 0.7141], ["O", 0.6739, 0.185, 0.6779], ["N", 0.3101, 0.648, 0.6342], ["O", 0.8752, 0.5415, 0.7419], ["O", 0.1561, 0.3529, 0.9639], ["O", 0.823, 0.6686, 0.6314], ["Nb", 0.501, 0.8382, 0.936], ["O", 0.5135, 0.8513, 0.6748], ["O", 0.858, 0.7488, 0.8555], ["Nb", 0.728, 0.8152, 0.8761], ["N", 0.3919, 0.6025, 0.7581], ["O", 0.8328, 0.6542, 0.9642], ["O", 0.6409, 0.9231, 0.7863], ["N", 0.9887, 0.3493, 0.6804], ["N", 0.845, 0.0314, 0.6853], ["Nb", 0.8774, 0.6648, 0.9244], ["O", 0.0024, 0.019, 0.6308], ["Ti", 0.4382, 0.459, 0.7791], ["O", 0.1159, 0.7998, 0.8205], ["N", 0.9518, 0.2242, 0.7864], ["O", 0.6624, 0.3043, 0.9638], ["O", 0.6929, 0.6616, 0.7413], ["O", 0.6629, 0.3266, 0.6329], ["N", 0.9972, 0.991, 0.9611], ["O", 0.4931, 0.9875, 0.9169], ["O", 0.5227, 0.9982, 0.967], ["O", 0.6868, 0.6404, 0.6853], ["Nb", 0.9284, 0.4139, 0.7196], ["O", 0.1909, 0.8319, 0.6317], ["O", 0.915, 0.5023, 0.9181], ["Nb", 0.9698, 0.3614, 0.937], ["O", 0.5188, 0.8325, 0.7292], ["O", 0.6702, 0.1943, 0.7887], ["Nb", 0.6628, 0.3337, 0.8107], ["N", 0.8525, 0.5007, 0.6876], ["Nb", 0.7833, 0.1144, 0.7673], ["Nb", 0.4739, 0.1795, 0.6593], ["O", 0.7242, 0.5414, 0.898], ["Nb", 0.3924, 0.2419, 0.9228], ["O", 0.5127, 0.5128, 0.6315], ["Nb", 0.1858, 0.5097, 0.662], ["Nb", 0.2313, 0.7376, 0.7992], ["O", 0.1292, 0.4241, 0.914], ["Nb", 0.7607, 0.3806, 0.8881], ["O", 0.5752, 0.2605, 0.9094], ["N", 0.8014, 0.2454, 0.9088], ["Nb", 0.3206, 0.4908, 0.9343], ["O", 0.3515, 0.6831, 0.9648], ["O", 0.2945, 0.4545, 0.6888], ["O", 0.0025, 0.4938, 0.6326], ["N", 0.5854, 0.6586, 0.7964], ["O", 0.3488, 0.9945, 0.6815], ["N", 0.2561, 0.7878, 0.7592], ["N", 0.1107, 0.5382, 0.8013], ["Ti", 0.6684, 0.6665, 0.6482], ["O", 0.664, 0.2975, 0.8504], ["Ti", 0.8211, 0.9652, 0.9415], ["Nb", 0.6825, 0.0232, 0.6629], ["O", 0.8163, 0.9729, 0.7452], ["Nb", 0.9362, 0.6573, 0.836], ["Ti", 0.9775, 0.0263, 0.7158], ["N", 0.3197, 0.146, 0.961], ["Nb", 0.2869, 0.2963, 0.7093], ["O", 0.0011, 0.4963, 0.9668], ["O", 0.2669, 0.3748, 0.7966], ["O", 0.1546, 0.3364, 0.633], ["O", 0.3995, 0.7905, 0.8221], ["O", 0.6856, 0.9196, 0.9097], ["O", 0.8539, 0.8319, 0.9134], ["Nb", 0.6084, 0.7672, 0.7569], ["O", 0.4349, 0.2771, 0.6909], ["N", 0.7502, 0.9326, 0.8458], ["N", 0.4987, 0.0052, 0.6338], ["N", 0.2375, 0.084, 0.9067], ["Nb", 0.578, 0.7898, 0.8232], ["O", 0.9297, 0.5238, 0.8615], ["Nb", 0.3423, 0.8499, 0.6583], ["N", 0.1297, 0.1336, 0.6856], ["O", 0.7931, 0.2296, 0.7342], ["O", 0.6745, 0.8359, 0.632]]}, "definitions": "The barrier for holes is the channel's valence edge less the insulator's, and that for electrons is the insulator's conduction edge less the channel's. By our own rule, the glass's valence edge passes over one filled level for every 20 anions, which in oxides usually puts it 0.2 to 0.7 eV under the highest, and with nitrogen can put it further. Its conduction edge passes over up to as many empty levels that are spread over fewer than ten atoms.", "run_times": ["r²SCAN and HSE06 on the channel's crystal (8 atoms): 8 s on 16 vCPUs (Intel Xeon).", "melt, quench and vibrations of the glass with PET-MAD, 6 runs (108 atoms): 1,776 to 2,561 s each on 4 vCPUs (AMD EPYC).", "r²SCAN relaxation of the glass in the DFT code, 6 runs (108 atoms): 323 to 828 s each on 16 vCPUs (AMD EPYC, Intel Xeon).", "levels of the glass in the DFT code, once with HSE06 and twice with dielectric-dependent PBE0, 6 runs (108 atoms): 429 to 941 s each on 16 vCPUs (AMD EPYC, Intel Xeon).", "melt and quench of the insulator on the channel with PET-MAD, 10 runs (271 atoms): 695 to 1,587 s each on 16 vCPUs (AMD EPYC, Intel Xeon).", "r²SCAN relaxation of the stack in the DFT code, 10 runs (367 atoms): 182 to 690 s each on 16 vCPUs (AMD EPYC, Intel Xeon)."]}